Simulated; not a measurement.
{"formula": "BaMg2Bi2", "space_group": "Fddd", "property": "relaxed structure and formation energy", "method": {"name": "r²SCAN+rVV10", "program": "dft"}, "notes": ["A learned potential took the relaxation's first steps, and DFT finished it. No distortion of lower symmetry was looked for, except any that an order of spins or orbitals brings, so the crystal may be unstable against one.", "The values with spin–orbit coupling rest on a further run, with no atom moved. All the others leave it out. In our tests on four compounds of Pb, formation energies lay 0.12 eV per atom below measured enthalpies on average without the coupling, and 0.03 below with it.", "The hull is built from a list of measured and predicted phases of these elements, in the same method. Most of those were relaxed by a learned potential and then loosely by DFT, which in a few left the potential's cell as it was.", "Without spin–orbit coupling, which lowers free atoms of Tl, Pb, Bi and Po, the cohesive energy is too high.", "The formation energy is relative to bcc Ba, hcp Mg and rhombohedral Bi.", "Its two gaps alone don't show whether spin–orbit coupling has inverted the bands.", "Without spin–orbit coupling, the gap in r²SCAN+rVV10 of a compound of Pb, Bi or Po can be far wider than the real one, as it is in PbTe and Bi₂Te₃.", "With spin–orbit coupling a gap in r²SCAN+rVV10 is usually too narrow, unless the bands are inverted, so it needn't be nearer the real one than the gap without."], "caution": "Some of these results are doubtful; see the notes after them.", "values": {"formation_energy_eV_per_atom": -0.705, "energy_above_hull_meV_per_atom": 87, "cohesive_energy_eV_per_atom": 2.9, "band_gap_eV": 0.6, "gap_is_direct": true, "least_direct_gap_eV": 0.6, "density_g_per_cm3": 5.79, "volume_Å3_per_atom": 34.66, "magnetic_order": "none", "formation_energy_with_spin_orbit_eV_per_atom": -0.682, "band_gap_with_spin_orbit_eV": 0.11, "least_direct_gap_with_spin_orbit_eV": 0.11, "dimensions_of_bonding": 3, "is_polar": false, "nearest_neighbours_Å": {"Mg–Bi": 2.86, "Ba–Bi": 3.49}, "neighbours": {"Ba": "6 Bi (2 at 3.49 and 4 at 3.87 Å) and 4 Mg at 4.11 Å", "Mg": "4 Bi (2 at 2.86 and 2 at 2.95 Å), 1 Mg at 3.12 Å and 2 Ba at 4.11 Å [2 more Mg at 3.87 Å]", "Bi": "4 Mg (2 at 2.86 and 2 at 2.95 Å) and 3 Ba (1 at 3.49 and 2 at 3.87 Å)"}, "lowest_mixture_of_other_formulas": [{"formula": "Ba2Mg2Bi3", "space_group": "C2/m", "share_of_atoms": 0.7, "formation_energy_eV_per_atom": -0.88, "structure_is_from": "Alexandria"}, {"formula": "Mg3Bi2", "space_group": "P-3m1", "share_of_atoms": 0.25, "formation_energy_eV_per_atom": -0.31, "structure_is_from": "the Materials Project"}, {"formula": "Mg", "share_of_atoms": 0.05}], "energy_above_that_mixture_meV_per_atom": -11}, "measured": ["Measured on BaMg2Bi2 (Al2CaSi2 type, P-3m1): density 5.95 g/cm³ (X-ray density).", "Measured on BaMg2Bi2 (P-3m1): volume 33.63 Å³/atom (diffraction)."], "structure": {"origin_choice": 2, "cell": {"a": 9.778, "b": 11.835, "c": 11.981}, "sites": [["Ba", "8a", 0.125, 0.125, 0.125], ["Mg", "16f", 0.125, 0.4934, 0.125], ["Bi", "16g", 0.125, 0.125, 0.4161]], "relaxed_in": "r²SCAN+rVV10", "before_relaxation": {"source": "a calculated one from the Alexandria database", "space_group": "Fddd", "origin_choice": 2, "cell": {"a": 9.964, "b": 11.949, "c": 12.14}, "sites": [["Ba", "8a", 0.125, 0.125, 0.125], ["Mg", "16f", 0.125, 0.4932, 0.125], ["Bi", "16g", 0.125, 0.125, 0.4159]]}}, "notes_on_the_results": {"notes": ["With a gap as narrow as this crystal's, r²SCAN+rVV10 can put the wrong valley lowest, as it does in Ge.", "The crystal lies 87 meV per atom above another structure of this formula, a measured one (COD 7221204) in space group P-3m1. That structure has a formation energy of −0.792 eV per atom and 33.8 Å³ per atom, and is listed with 5 atoms in its primitive cell. On its own mesh of k-points, that structure's gap is 1.1 eV in r²SCAN+rVV10.", "No moments survive from a start with parallel spins.", "The band gap is direct, at Γ."], "on_the_method": {"known_error": "On compounds with a large volume per atom in our tests, it missed measured formation enthalpies by 0.06 eV per atom and volumes by 1.7% on average. Its competing phases and elements may have used any of our builds. Put on one zero, their energies agreed within 0.13 meV per atom in nine of ten, but about one magnetic run in fifty ended in another state."}}, "run_times": {"relaxation_and_ground_state": ["The learned potential PET-MAD, first guess at the structure, which DFT may not use (10 atoms): 17 s on 4 vCPUs (AMD EPYC).", "r²SCAN+rVV10 single point, 3 runs (10 atoms): from 11 s (45 k-points) to 13 s (5×5×5 k-mesh) on 4 vCPUs (Intel Xeon), summing to 37 s.", "r²SCAN+rVV10 relaxation (10 atoms, 4×4×4 k-mesh, 6 steps): 10 s on 16 vCPUs (Intel Xeon).", "r²SCAN+rVV10 single point with band energies (10 atoms, 4×4×4 k-mesh, bands at 87 k-points): 9 s on 16 vCPUs (AMD EPYC).", "r²SCAN+rVV10 single point with band energies (10 atoms, 4×4×4 k-mesh, bands at 4 k-points): 13 s on 4 vCPUs (Intel Xeon).", "r²SCAN+rVV10+SOC single point with band energies, 2 runs (10 atoms, 45 k-points): 11 s (bands at 9 k-points) and 17 s (with a search for the band edges over many further k-points) on 16 vCPUs.", "Together these used 17 vCPU-minutes."]}}